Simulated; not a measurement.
{"formula": "Mn2FeMoO6", "space_group": "P1", "property": "band gap", "method": {"name": "HSE06, without phonons or spin–orbit coupling", "program": "dft", "known_error": "In our tests on 44 magnetic insulators of 3d metals, HSE06 missed the measured gap, mostly an edge of absorption, by 0.7 eV on average, and was usually too wide."}, "notes": ["The least direct gap is taken within one spin.", "HSE06's band edges were sought on its k-mesh, at points where the ground state's bands lie at or near their edges, and where its own levels pointed to a narrower gap. So a place that symmetry doesn't fix is usually taken from those bands, and is only rough.", "An atomic sphere holds only a third to three quarters of a 4d or 5d ion's spin.", "Coordinates of k are in the reciprocal axes of the conventional cell.", "The remaining notes are on the crystal's structure and ground state.", "The gap in r²SCAN+U may be too narrow, but a U on Mo or W can also open a gap in a crystal that is really a metal.", "r²SCAN+U can choose the wrong magnetic order, or give one to a crystal that really has none.", "With a U, an order of the d orbitals can distort a crystal far more than it really does."], "caution": "Some of these results are doubtful; see the notes after them.", "structure": {"cell": {"a": 5.227, "b": 5.237, "c": 5.523, "alpha": 90.73, "beta": 118.04, "gamma": 119.35}, "sites": [["Mn", "1a", 0, 0, 0], ["Mn", "1a", 0.001, 0.4873, 0.5046], ["Fe", "1a", 0.4539, 0.2217, 0.6693], ["Mo", "1a", 0.4357, 0.7104, 0.1523], ["O", "1a", 0.2652, 0.3296, 0.8562], ["O", "1a", 0.2647, 0.428, 0.3501], ["O", "1a", 0.5112, 0.071, 0.3602], ["O", "1a", 0.5166, 0.9304, 0.8625], ["O", "1a", 0.8862, 0.8158, 0.3556], ["O", "1a", 0.9314, 0.5858, 0.8676]], "relaxed_in": "r²SCAN+U (U = 1.7 eV on Mn, 2.5 eV on Fe and 2.7 eV on Mo)", "starting_structure": "a calculated one from the Open Quantum Materials Database"}, "values": {"band_gap_eV": 1.21, "gap_type": "indirect", "valence_top_at": "zone-boundary point k = (−0.5, 0.5, 0.5)", "conduction_bottom_at": "near k = (−0.24, 0.07, 0.28)", "least_direct_gap_eV": 1.29, "least_direct_gap_at": "near k = (−0.44, 0.32, 0.44)", "sizes_of_the_largest_moments_within_atomic_spheres_μB": {"Mn": 4.11, "Fe": 3.93, "Mo": 0.4, "O": 0.14}}, "measured": ["Measured on Mn2FeMoO6 (R3): ordered moment 4 μB (for Mn, 10 K, powder neutron diffraction).", "Measured on Mn2FeMoO6 (R3): ordered moment 3.4 μB (for Fe, 10 K, powder neutron diffraction).", "Measured on Mn2FeMoO6 (R3): ordered moment 1.1 μB (for Mo, 10 K, powder neutron diffraction).", "Measured on Mn2FeMoO6 (R3): ordered moment 3.8 μB (for Mn, 10 K, powder neutron diffraction)."], "ground_state": {"method": "r²SCAN+U", "program": "dft", "energy_above_hull_meV_per_atom": 68, "band_gap_eV": 0.78, "magnetic_order": "ferrimagnetic"}, "notes_on_the_results": {"notes": ["Both edges belong to the minority spin.", "HSE06 can hold up moments and open a false gap in a compound of a 4d or 5d metal that is really a metal, as many ruthenates and molybdates are.", "The remaining notes are on the crystal's structure and ground state.", "The crystal's relaxation began in space group R3 with 10 atoms in the primitive cell, and didn't keep that symmetry."]}, "run_times": {"this_property": ["HSE06 single point with band energies, 2 runs (10 atoms, 4×4×4 k-mesh, bands at 5 k-points, spin-polarised): 2.4 to 2.7 min each on 16 vCPUs.", "PBEsol+U single point, 2 runs (10 atoms, 3×3×3 k-mesh, spin-polarised): 7 s each on 4 vCPUs (AMD EPYC).", "PBEsol+U search for the lowest filling of the orbitals (10 atoms, 3×3×3 k-mesh, spin-polarised, light settings): 42 s on 4 vCPUs (Intel Xeon).", "Together these used 86 vCPU-minutes."]}}